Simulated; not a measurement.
{"formula": "C4H6ClLiO6", "space_group": "P-1", "property": "lattice thermal conductivity", "of": {"temperature_K": 600}, "method": {"name": "the phonons' Boltzmann equation with three-phonon, four-phonon and isotope scattering, and wave-like tunnelling between branches, on forces from r²SCAN+rVV10", "program": "The DFT code, phono3py 4.13 and FourPhonon 1.3, with our own scripts for the force constants", "known_error": "In our tests near 300 K, some in PBEsol, crystals that were too anharmonic for this method or had imaginary modes came out at 0.3 to 4 times the measured value."}, "notes": ["An element's sites are numbered in the order in which the structure lists them.", "Wavevectors q are in the reciprocal axes of the conventional cell.", "The remaining notes are on the crystal's structure and ground state.", "The gap in r²SCAN+rVV10 is typically 20 to 30% too narrow, by our tests."], "caution": "Some of these results are doubtful; see the notes after them.", "values": {"conductivity_W_per_m_K": null}, "structure": {"cell": {"a": 4.95, "b": 7.868, "c": 9.58, "alpha": 88.69, "beta": 81.65, "gamma": 73.31}, "sites": [["Li", "2i", 0.0702, 0.1236, 0.4063], ["H", "2i", -0.0015, 0.2229, 0.0316], ["H", "2i", 0.0212, 0.4683, 0.8745], ["H", "2i", 0.1891, 0.3955, 0.6252], ["H", "2i", 0.3311, 0.0861, 0.9445], ["H", "2i", 0.3895, 0.3788, 0.8855], ["H", "2i", 0.4621, 0.209, 0.6644], ["C", "2i", 0.0572, 0.171, 0.706], ["C", "2i", 0.1394, 0.1927, 0.9319], ["C", "2i", 0.2039, 0.3504, 0.8544], ["C", "2i", 0.2441, 0.2903, 0.7007], ["O", "2i", 0.0108, 0.8781, 0.1643], ["O", "2i", 0.0303, 0.8844, 0.3926], ["O", "2i", 0.1848, 0.7171, 0.7022], ["O", "2i", 0.3371, 0.4606, 0.3497], ["O", "2i", 0.4485, 0.1468, 0.3584], ["O", "2i", 0.4919, 0.2879, 0.1383], ["Cl", "2i", 0.4806, 0.7026, 0.7151]], "relaxed_in": "r²SCAN+rVV10", "starting_structure": "a measured one from the Crystallography Open Database"}, "ground_state": {"method": "r²SCAN+rVV10", "program": "dft", "energy_above_hull_meV_per_atom": 595, "magnetic_order": "none"}, "notes_on_the_results": {"notes": ["The conductivity isn't settled, since the calculation gives its phonons a mean width of 44.0% of their frequencies, counting none as over 100%, which is too wide for the method, whose limit is 8%. That width may be the method's error, since the crystal has stiff bonds, with phonons up to 3177 cm⁻¹, and where such bonds swing, as in a molecular ion, this method can overstate four-phonon scattering. Without four-phonon scattering, whose calculated rates are unsure once they are so high, the mean width would be 6.3%. The fitted force constants give no imaginary phonon.", "Much of the heat would pass by tunnelling between modes, which this method overestimates in a crystal of weakly bound layers, chains or molecules. The solution itself came to 4.43 W/(m K), as a mean over directions. That and the figures below may be far off, and count as no values. In our tests, crystals that were too anharmonic mostly came out at 0.4 to 0.9 times their measured conductivities, but CuI at 4 times. The force constants were fitted to the forces in 142 randomly displaced supercells, with Born charges found by perturbation theory with r²SCAN.", "By direction, the solution came to 4.67 W/(m K) along a, 3.67 along b and 4.14 along c, and its principal values are 3.10, 4.15 and 6.05. The lowest lies 26° from b. The lowest isn't settled, since much of it is tunnelling between modes, which this method overestimates across weakly bound layers or chains. The middle principal value, 4.15, may be too high, since 99% of it is tunnelling between modes, which this method overestimates across weakly bound chains or molecules.", "The heat capacity is 2.83 MJ/(m³ K). In displacements as large as classical thermal motion's, the cubic forces are 19% of the harmonic ones. The strongest bonds set that figure, which says little of a loosely held atom. Over all the modes, most of which carry little heat, the phonons' widths are on average 44.0% of their frequencies, and would be 6.3% without four-phonon scattering. Four-phonon collisions make 57% of the scattering of those that carry the heat.", "Half of the heat is carried by phonons below 32 cm⁻¹, and nine tenths below 546, in a spectrum that reaches 3177 and whose widest gap runs from 1732 to 3041. Half is carried by free paths of over 0.80 nm, in modes that hold 0.31% of the heat capacity. Half is carried by phonons that are faster than 2.0 km/s, and half by those that live longer than 0.40 ps. These medians follow whichever modes still carry the heat, so more scattering can raise them.", "By frequency, in steps of 200 cm⁻¹ from zero, the shares of the heat are 81, 1, 8, 2, 0 and 4%, with 3% above 1200. By branch, counted from the lowest at each wavevector, the first 6 carry 23, 28, 13, 2, 0 and 0%, and the other 102 together 33%.", "These are the 8 modes with the largest shares of the heat on this mesh of 175 wavevectors, each with its number of equivalent wavevectors, its frequency, speed and lifetime, and their joint share: branch 2 at q = (0, 0, 1/5), ×2, 15 cm⁻¹, 2.6 km/s, 2.8 ps, 9.3%; branch 2 at q = (0, 1/5, 0), ×2, 22 cm⁻¹, 2.4 km/s, 1.8 ps, 6.7%; branch 1 at q = (1/7, 1/5, 1/5), ×2, 24 cm⁻¹, 2.2 km/s, 1.3 ps, 3.8%; branch 3 at q = (0, 0, 1/5), ×2, 28 cm⁻¹, 3.8 km/s, 0.53 ps, 3.7%; branch 1 at q = (0, 0, 1/5), ×2, 7 cm⁻¹, 1.6 km/s, 3.0 ps, 3.7%; branch 3 at q = (0, 1/5, −1/5), ×2, 39 cm⁻¹, 3.2 km/s, 0.62 ps, 3.3%; branch 1 at q = (0, 1/5, 0), ×2, 16 cm⁻¹, 2.0 km/s, 1.2 ps, 3.0%; branch 2 at q = (0, 1/5, 1/5), ×2, 26 cm⁻¹, 2.4 km/s, 0.94 ps, 2.9%. The modes nearest Γ also stand for the longer waves that the mesh misses, so their shares, and those of the lowest frequencies, depend on the mesh. The four-phonon rates are sampled at random, so the lifetime and share of a mode that is scattered mostly that way can be far off.", "It would be 3% higher without four-phonon scattering, the same with one isotope of each element, and the same by relaxation times, which treat every collision as resisting the flow. Tunnelling between modes gives 99% of it, or 4.4 W/(m K), which is left out of the shares of the heat above. In grains of 100 nm, whose walls scatter every phonon, it is 4.43 W/(m K), or 100% as much. That includes 4.4 W/(m K) of tunnelling, which was calculated again with the walls' scattering added to the modes' widths. Of the heat in those grains, tunnelling aside, half is carried below 33 cm⁻¹ and nine tenths below 549, and the lowest three branches carry 63%. Tunnelling isn't calculated again for the mean values without four-phonon scattering and with one isotope of each element, but is held at 4.4 W/(m K).", "By the fitted force constants, the lowest optical mode at Γ is 35 cm⁻¹, with 57% of its kinetic energy on O (16% on O5 and 12% on O4), 26% on Cl and 12% on C; and the lowest mode of the waves that double the cell, at q = (0, 0, 1/2), is 16 cm⁻¹, with 49% of its kinetic energy on O (12% on O6 and 12% on O1), 28% on C (10% on C2) and 16% on Cl. Under 40 cm⁻¹ the fit can be off by tens of cm⁻¹, and can hide a weak instability. A mode can be low because its atoms are heavy, so these shares needn't show which atom is held most loosely.", "At 600 K its phonons are strongly damped. Heat then also shifts their frequencies, which is left out, and can change the value by a third or more. The widths and the four-phonon share may be too high, and the conductivity too low, since the crystal has stiff bonds, with phonons up to 3177 cm⁻¹, and where such bonds swing, as in a molecular ion, this method can overstate four-phonon scattering. Hydrogen's zero-point motion is large, and its effect on the force constants is left out. In our test, r²SCAN gave LiH 1.5 times its measured conductivity, and NaH 3 times a pressed pellet's.", "In its harmonic spectrum, by frozen waves, a mode at Γ or on the zone's boundary is too soft, beside the calculation's noise, to be sure of its frequency or that it's real."]}, "run_times": {"this_property": ["Drawing of randomly displaced supercells: 11 s on 4 vCPUs (AMD EPYC).", "r²SCAN+rVV10 single point, 146 runs: from 4 s (108 atoms, 3 k-points) to 59 s (180 atoms, 2×2×2 k-mesh) on 16 vCPUs, summing to 41 min.", "r²SCAN DFPT permittivity and Born charges with their ground state (36 atoms, 30 k-points, further k-points of its own for the field's response): 13 s on 16 vCPUs (Intel Xeon).", "phono3py and FourPhonon, phonon Boltzmann transport with three-phonon scattering and randomly sampled four-phonon processes, after a fit of force constants to given forces (36 atoms, 175 three-phonon q-points): 49 min on 32 vCPUs (Intel Xeon).", "Together these used 37 vCPU-hours."]}}